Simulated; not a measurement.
{"formula": "Nb3BP", "space_group": "Cmcm", "property": "plasma frequency and Fermi velocity", "method": {"name": "r²SCAN", "program": "The DFT code and BoltzTraP2 26.3.1", "known_error": "In our tests on 28 metals, its plasma frequencies missed the measured ones by 13% in the median and were mostly too high, most of all in the magnets Fe and FeSn, at 1.7 and 2.6 times the measured."}, "notes": ["BoltzTraP2 interpolated the bands from 1572 irreducible k-points. The sums over the Fermi surface are at 300 K, without spin–orbit coupling. The plasma frequency is Drude's, unscreened. All electrons are taken to have one mean free path λ, which isn't calculated. Correlations that make electrons heavier are left out."], "structure": {"cell": {"a": 3.376, "b": 10.408, "c": 8.298}, "sites": [["Nb", "4c", 0, 0.068, 0.25], ["Nb", "8f", 0, 0.3613, 0.0617], ["B", "4a", 0, 0, 0], ["P", "4c", 0, 0.7448, 0.25]], "relaxed_in": "r²SCAN", "starting_structure": "a calculated one from the Open Quantum Materials Database"}, "values": {"plasma_frequency_eV": 4.07, "rms_fermi_velocity_1e5_m_per_s": 4.46, "resistivity_times_mean_free_path_1e-16_ohm_m2": 14.0, "lowest_plasma_frequency_eV": 3.85, "highest_plasma_frequency_eV": 4.42, "resistivity_times_mean_free_path_along_best_axis_1e-16_ohm_m2": 12.6, "resistivity_times_mean_free_path_along_worst_axis_1e-16_ohm_m2": 15.5}, "ground_state": {"method": "r²SCAN", "program": "dft", "energy_above_hull_meV_per_atom": 99, "magnetic_order": "none"}, "notes_on_the_results": {"notes": ["The plasma frequency is 4.42 eV along c, 3.92 along a and 3.85 along b, with a root mean square of 4.07. On their own k-mesh, these sums have 0.47 states per eV and atom at the Fermi level.", "The resistivity times λ is 12.6 × 10⁻¹⁶ Ω m² along c, 14.2 along a and 15.5 along b, with a harmonic mean of 14.0."]}, "run_times": {"this_property": ["r²SCAN single point with band energies, 7 runs (10 atoms, 288 k-points): from 4 s (bands at 114 k-points) to 19 s (bands at 1,572 k-points) on 16 vCPUs, summing to 82 s.", "BoltzTraP2, band interpolation and Boltzmann transport, 4 runs (10 atoms, 8 bands): from 3 s (114 irreducible k-points) to 13 s (1,572 irreducible k-points) on 4 vCPUs (Intel Xeon), summing to 26 s.", "Together these used 24 vCPU-minutes."]}}